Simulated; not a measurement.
{"formula": "Sc8CTe4S3", "space_group": "R-3m", "property": "Bader charges", "method": {"name": "r²SCAN, with Bader's analysis of the density", "program": "our DFT code", "known_error": "In our tests on over 100 crystals, our DFT code's and VASP's mean charges of an element differed by 0.01 e in the median, and by about 0.3 e at most, in perchlorates, where our DFT code's match a calculation with all the electrons."}, "notes": ["Sites are numbered by element in the order of the structure's list, and are given only where an element's atoms differ by 0.05 e or more.", "A Bader charge is not an oxidation state: in a salt it's usually smaller, and in an alloy it also counts how the atoms share the space.", "Our own script averages the atoms' charges, and gives any maximum of the density on a bond between two like atoms of a non-metal or metalloid to those atoms.", "Electrons between the atoms, as in an electride, count as an atom's unless the density has a maximum there.", "The values leave out spin–orbit coupling."], "structure": {"cell": {"a": 7.621, "c": 19.697}, "sites": [["Sc", "6c", 0, 0, 0.2663], ["Sc", "18h", 0.1507, 0.8493, 0.0637], ["C", "3a", 0, 0, 0], ["Te", "3b", 0, 0, 0.5], ["Te", "9d", 0.5, 0, 0.5], ["S", "9e", 0.5, 0, 0]], "relaxed_in": "r²SCAN", "starting_structure": "a calculated one from the Alexandria database"}, "values": {"mean_charges_e": {"Sc": 1.59, "C": -2.46, "Te": -1.3, "S": -1.69}, "charges_of_unlike_sites_e": {"Te1": -1.24, "Te2": -1.32}, "mean_basin_volumes_Å3": {"Sc": 11.4, "C": 20.7, "Te": 35.2, "S": 25.8}}, "ground_state": {"method": "r²SCAN", "program": "our DFT code", "energy_above_hull_meV_per_atom": 50, "magnetic_order": "none"}, "run_times": {"this_property": ["Our DFT code, r²SCAN single point with Bader charges (16 atoms, 9×9×9 k-mesh): 24 s on 16 vCPUs (AMD EPYC)."]}}